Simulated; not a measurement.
{"material": "amorphous Si₅₆N₄₄ at 2.637 g/cm³", "nominal_atomic_percent": {"N": 44.0, "Si": 56.0}, "how_its_cells_were_made": "Learned potentials (NEPs) cooled 6 melts of about 100 atoms (starting temperature 3500 to 3800 K) at 6.2 to 26 K/ps, at the stated density. Of several coolings of each, the amorphous one of lowest energy was annealed by the learned potential PET-MAD. The amorphous ones were 5 from NEP89 and 1 from the NEP fitted to PBEsol. VASP, in r²SCAN+rVV10 without spin, then relaxed each glass's atoms at 0 K. Springs hindered gas molecules from forming while it was hot. The density is an input. So fast a quench leaves far more dangling bonds than a real film has, and the composition may really crystallise or unmix.", "cell": "Number 1 of 6. One cell's values scatter about the glass's.", "atoms_in_the_cell": {"N": 44, "Si": 56}, "structure": {"method": "A learned potential's quench, last relaxed in r²SCAN+rVV10 by our DFT code.", "cubic_cell_side_angstrom": 11.129, "positions_angstrom": {"N": [[0.21, 5.49, 9.93], [10.78, 2.87, 6.99], [8.9, 9.86, 5.43], [1.75, 0.97, 3.52], [5.64, 4.36, 2.79], [9.46, 3.41, 10.99], [9.2, 1.42, 8.75], [1.8, 9.87, 5.2], [1.98, 6.92, 8.51], [1.17, 6.71, 5.32], [10.84, 11.08, 6.99], [1.38, 5.16, 3.01], [10.88, 8.34, 7.15], [8.47, 4.4, 6.14], [5.65, 1.65, 2.66], [6.1, 6.08, 5.25], [4.84, 3.14, 0.36], [6.38, 0.64, 7.99], [1.97, 4.06, 7.9], [4.3, 10.75, 6.83], [0.32, 2.86, 1.86], [1.83, 3.53, 5.15], [9.11, 7.04, 5.44], [8.74, 1.48, 5.92], [4.5, 2.57, 7.68], [2.38, 4.58, 0.43], [8.62, 9.79, 8.18], [10.87, 5.59, 7.2], [6.45, 0.22, 5.16], [2.07, 9.67, 7.76], [6.73, 2.89, 4.69], [9.09, 4.27, 8.74], [8.28, 0.35, 3.07], [8.11, 5.25, 3.61], [2.04, 1.32, 6.79], [4.34, 8.35, 8.61], [3.68, 5.6, 4.71], [4.28, 5.59, 7.61], [3.69, 7.96, 6.02], [4.43, 6.05, 10.3], [3.11, 3.08, 2.66], [8.21, 2.87, 2.26], [4.06, 1.71, 5.0], [6.89, 2.79, 9.58]], "Si": [[7.15, 8.78, 7.91], [6.96, 8.78, 2.76], [7.89, 5.78, 5.24], [6.27, 0.03, 9.63], [1.03, 8.48, 8.41], [3.69, 4.02, 8.24], [7.21, 3.82, 3.31], [1.25, 5.92, 0.14], [6.04, 10.64, 6.72], [5.68, 6.94, 0.05], [0.28, 6.27, 2.26], [2.12, 8.11, 0.47], [0.64, 9.58, 10.54], [0.75, 1.14, 2.04], [9.86, 11.08, 2.26], [1.38, 10.82, 6.66], [8.78, 8.46, 4.42], [7.65, 2.86, 6.1], [5.36, 8.96, 9.9], [5.13, 5.71, 3.74], [8.12, 6.35, 0.26], [3.75, 9.9, 0.41], [9.79, 4.3, 7.22], [5.65, 1.56, 4.4], [1.96, 0.34, 0.01], [6.26, 2.34, 7.97], [2.31, 10.46, 3.63], [3.75, 6.75, 8.81], [9.75, 3.42, 1.56], [10.76, 6.92, 6.17], [8.58, 11.04, 9.38], [7.28, 1.42, 1.98], [4.63, 9.75, 2.61], [8.17, 0.22, 4.85], [1.98, 5.23, 4.61], [9.7, 4.98, 10.18], [5.09, 7.46, 2.27], [1.78, 3.88, 1.9], [3.65, 9.22, 7.27], [1.33, 2.94, 6.71], [9.17, 5.58, 2.27], [4.73, 3.06, 2.1], [8.63, 8.47, 1.03], [8.64, 2.84, 9.57], [1.53, 8.41, 2.68], [9.94, 1.4, 7.17], [2.66, 2.31, 4.16], [9.8, 9.7, 6.94], [3.76, 1.28, 6.68], [1.01, 5.47, 8.37], [2.23, 8.12, 5.0], [3.87, 4.36, 10.61], [10.29, 8.8, 2.7], [9.66, 10.27, 0.08], [6.08, 1.99, 10.91], [4.51, 6.34, 6.06]]}}, "density": {"method": "It's an input.", "g_per_cm3": 2.64}, "pressure": {"method": "The static pressure at that density, in r²SCAN+rVV10 by our DFT code.", "known_error": "It was within 1.5 GPa of VASP's in 19 films. It depends on the quench, and isn't a prediction of a deposited film's stress.", "gpa": -3.0}, "thermal_conductivity": {"method": "Calculated by the harmonic theory of Allen and Feldman, in r²SCAN+rVV10 without spin, by our plane-wave PAW DFT code. That relaxed the cell's atoms again at its volume, to 0.003 eV/Å, and found its force constants by perturbation theory, at 500 eV and the k-point (¼, ¼, ¼). They were interpolated to 4×4×4 wavevectors. The long-ranged forces of the Born charges are left out in this cell, and the levels there are smeared by 0.05 eV. A mode's diffusivity sums its couplings to the others by the heat flux, and we gave that sum's delta function a Gaussian's standard deviation of 1.5 meV, which is four spacings of the lower half of the modes. The modes have Bose–Einstein statistics, and the structure is frozen at every temperature. Anharmonicity, the long free paths of sound waves, any electrons' heat and a film's interfaces are left out.", "known_error": "It failed its check, and can read far too low. For 17 films of silicon nitride, silicon and carbon at room temperature, it gave a median 0.7 of the measured value, and 0.4 to 1.0 for eight in ten. It told them apart no better than one constant does. Hydrogenated silicon came out at a third of the measured value, and a bulk diamond-like carbon at under a tenth. Three carbon films read 0.8 to 1.5 at room temperature, and 0.4 to 0.9 at 100 K.", "cautions": ["Some of these results are doubtful; see the notes after them."], "at_300_k_w_per_m_k": 1.04, "along_x_y_and_z_at_300_k_w_per_m_k": [1.09, 1.11, 0.937], "by_temperature_w_per_m_k": {"100 K": 0.441, "150 K": 0.679, "200 K": 0.848, "250 K": 0.963, "300 K": 1.04, "400 K": 1.15, "500 K": 1.2, "600 K": 1.24}, "notes_on_the_results": {"cautions": ["In this cell, halving or doubling the Gaussian changes the value at 100 K by 16%.", "Its response to a field was very uneven, or off by over 10% by the program's estimate, so it was run again without the field."]}}, "run_times": ["r²SCAN+rVV10 relaxation, perturbation theory with a field and Allen–Feldman sums in our DFT code (100 atoms): 687 s on 16 vCPUs (AMD EPYC).", "r²SCAN+rVV10 relaxation, perturbation theory and Allen–Feldman sums in our DFT code (100 atoms): 538 s on 16 vCPUs (AMD EPYC)."]}